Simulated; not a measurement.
{"formula": "HgCd2Se2S", "space_group": "Cmc2_1", "property": "lattice thermal conductivity", "of": {"temperature_K": 300}, "method": {"name": "the phonons' Boltzmann equation with three-phonon, four-phonon and isotope scattering, and wave-like tunnelling between branches, on forces from r²SCAN+rVV10", "program": "The DFT code, phono3py 4.13 and FourPhonon 1.3, with our own scripts for the force constants", "known_error": "In our test of r²SCAN near 300 K on 44 crystals that are bonded in three dimensions, it lay typically 13% above single crystals' measured values and 50% above polycrystals', and one in ten was off by a factor of 2."}, "notes": ["Hg and Cd are ordered here on sites with like surroundings, over which a real sample may mix them at random. The conductivity is the ordered model's. Scattering by disorder is left out, so the disordered alloy's may be several times lower, above all where it mixes unlike masses.", "The conductivity is a mean over directions, for the perfect lattice as it is at 0 K, whether or not that survives to this temperature.", "The force constants were fitted to the forces in 118 randomly displaced supercells, with Born charges found by perturbation theory with r²SCAN.", "The strongest bonds set the cubic forces' share, which says little of a loosely held atom.", "The carriers' medians are weighted by the heat that each mode carries, and that of the free path needn't be the product of the other two. These medians follow whichever modes still carry the heat, so more scattering can raise them.", "Branches are counted from the lowest at each wavevector.", "The phonons' mesh has 810 wavevectors, and a listed mode's share of the heat is that of all its equivalent wavevectors together. The modes nearest Γ also stand for the longer waves that the mesh misses, so their shares, and those of the lowest frequencies, depend on the mesh. The four-phonon rates are sampled at random, so the lifetime and share of a mode that is scattered mostly that way can be far off.", "Tunnelling between branches is in the conductivity, and is left out of the shares of the heat and of the medians.", "The grains' walls are taken to scatter every phonon. The values by axis within one grain have the bulk crystal's tunnelling.", "Wavevectors q are in the reciprocal axes of the conventional cell.", "The values leave out spin–orbit coupling.", "The remaining notes are on the crystal's structure and ground state.", "Without spin–orbit coupling, a narrow gap in r²SCAN+rVV10 of a compound of Sb, Te, Hg or Tl can be too wide as well as too narrow."], "values": {"conductivity_W_per_m_K": 0.96, "conductivity_by_axis_W_per_m_K": {"a": 0.93, "b": 0.85, "c": 1.1}, "isotopically_pure_conductivity_W_per_m_K": 0.96, "conductivity_in_100_nm_grains_W_per_m_K": 0.71, "conductivity_by_axis_within_one_100_nm_grain_W_per_m_K": {"a": 0.71, "b": 0.61, "c": 0.8}, "frequency_below_which_heat_is_carried_in_100_nm_grains_cm-1": {"50%": 37, "90%": 97}, "percent_of_heat_by_the_lowest_three_branches_in_100_nm_grains": 41, "lattice_thermal_diffusivity_mm2_per_s": 0.67, "isochoric_heat_capacity_MJ_per_m3_K": 1.44, "heat_carriers": {"median_free_path_nm": 20, "median_speed_km_per_s": 1.3, "median_lifetime_ps": 13, "percent_of_heat_capacity_that_carries_half_the_heat": 0.73}, "frequency_below_which_heat_is_carried_cm-1": {"50%": 21, "90%": 89}, "percent_of_heat_by_frequency_cm-1": {"0 to 20": 47, "20 to 40": 20, "40 to 60": 11, "60 to 80": 10, "80 to 100": 7, "100 to 120": 4, "over 120": 2}, "percent_of_heat_by_branch": {"1": 20, "2": 28, "3": 8, "4": 1, "5": 3, "6": 2, "7 to 36": 37}, "modes_that_carry_the_most_heat": [{"branch": 2, "at": "q = (0, 1/9, 0)", "equivalent_wavevectors": 2, "frequency_cm-1": 7, "speed_km_per_s": 1.5, "lifetime_ps": 260, "percent_of_heat": 3.6}, {"branch": 2, "at": "q = (0, 1/9, 1/9)", "equivalent_wavevectors": 4, "frequency_cm-1": 12, "speed_km_per_s": 1.9, "lifetime_ps": 75, "percent_of_heat": 3.2}, {"branch": 2, "at": "q = (1/5, 1/9, 1/9)", "equivalent_wavevectors": 8, "frequency_cm-1": 13, "speed_km_per_s": 1.7, "lifetime_ps": 46, "percent_of_heat": 2.7}, {"branch": 2, "at": "q = (0, 0, 1/9)", "equivalent_wavevectors": 2, "frequency_cm-1": 7, "speed_km_per_s": 1.3, "lifetime_ps": 200, "percent_of_heat": 2.6}, {"branch": 2, "at": "q = (1/5, 1/9, 0)", "equivalent_wavevectors": 4, "frequency_cm-1": 11, "speed_km_per_s": 1.3, "lifetime_ps": 110, "percent_of_heat": 2.3}, {"branch": 2, "at": "q = (1/5, 0, 0)", "equivalent_wavevectors": 2, "frequency_cm-1": 8, "speed_km_per_s": 1.4, "lifetime_ps": 150, "percent_of_heat": 2.1}, {"branch": 1, "at": "q = (1/5, 1/9, 1/9)", "equivalent_wavevectors": 8, "frequency_cm-1": 12, "speed_km_per_s": 1.3, "lifetime_ps": 57, "percent_of_heat": 2.0}, {"branch": 3, "at": "q = (1/5, 0, 0)", "equivalent_wavevectors": 2, "frequency_cm-1": 18, "speed_km_per_s": 3.2, "lifetime_ps": 29, "percent_of_heat": 2.0}], "heat_capacity_weighted_anharmonic_linewidth_percent_of_frequency": 3.7, "that_linewidth_without_four_phonon_scattering_percent": 1.9, "cubic_forces_at_classical_thermal_displacements_percent_of_harmonic": 25, "four_phonon_percent_of_heat_carrying_phonons_scattering": 36, "tunnelling_percent_of_conductivity": 11}, "structure": {"cell": {"a": 12.792, "b": 7.381, "c": 6.971}, "sites": [["Hg", "4a", 0, 0.1589, 0], ["Cd", "8b", 0.162, 0.328, 0.4823], ["Se", "8b", 0.166, 0.3331, 0.8616], ["S", "4a", 0, 0.1644, 0.3664]], "relaxed_in": "r²SCAN+rVV10", "starting_structure": "a calculated one from the Alexandria database"}, "ground_state": {"method": "r²SCAN+rVV10", "program": "dft", "energy_above_hull_meV_per_atom": 29, "magnetic_order": "none"}, "notes_on_the_results": {"notes": ["The conductivity would be 116% higher without four-phonon scattering, and 1% lower in the relaxation-time approximation. The rise without four-phonon scattering is more than those collisions' share suggests, partly since it rests on modes with little other scattering, which are sampled coarsely.", "Our own correction for the longest sound waves, which phono3py's mesh samples poorly, gives 13% of the conductivity.", "Tunnelling isn't calculated again for the mean values without four-phonon scattering, with one isotope of each element and in grains, but is held at 0.10 W/(m K).", "By the fitted force constants, the lowest optical mode at Γ is 25 cm⁻¹, moving the atoms mostly along a, with 58% of its kinetic energy on Hg, 22% on Cd and 19% on Se; and the lowest mode of the waves that double the cell, at q = (0, 0, 1/2), is 20 cm⁻¹, with 72% of its kinetic energy on Hg, 13% on Cd and 12% on Se. Under 40 cm⁻¹ the fit can be off by tens of cm⁻¹, and can hide a weak instability.", "A separate calculation of its harmonic spectrum, by frozen waves, found no imaginary mode at its own wavevectors."]}, "run_times": {"this_property": ["Drawing of randomly displaced supercells: 1 s on 4 vCPUs (Intel Xeon).", "r²SCAN+rVV10 single point, 122 runs: from 12 s (36 atoms, 2×2×2 k-mesh) to 56 s (60 atoms, 6 k-points) on 16 vCPUs, summing to 52 min.", "r²SCAN DFPT permittivity and Born charges with their ground state (12 atoms, 120 k-points, further k-points of its own for the field's response): 2.1 min on 16 vCPUs (AMD EPYC).", "phono3py and FourPhonon, phonon Boltzmann transport with three-phonon scattering and randomly sampled four-phonon processes, after a fit of force constants to given forces (12 atoms, 810 three-phonon q-points): 3.7 min on 16 vCPUs (Intel Xeon).", "Together these used 15 vCPU-hours."]}}